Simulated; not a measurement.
{"material": "amorphous SiO₂/largely crystalline HfO₂ with an oxide layer of 75% Al and 25% Nb", "family": "dipole layers between amorphous silica and largely crystalline hafnia", "design": {"dopant": "Nb", "codopant": "Al", "share": 75}, "added_cations_1e14_per_cm2": {"Al": 5.44, "Nb": 1.81}, "method": "Learned potentials made this structure. NEP89 quenched the two films, and PET-MAD relaxed them, and then, with every mass set to 25 u, melted the middle of the stack at 5000 K, held it at 3200 K for 4.5 ps, cooled it to 1400 K in 9 ps and then to 100 K, and relaxed it. r²SCAN at 500 eV (PAW, Γ point, dipole correction) then relaxed it for up to 12 steps, towards 0.12 eV/Å. Atoms tagged 0 stayed where the potentials put them, and those tagged 2 moved as one body. The undoped stacks' and crystalline oxides' values were calculated beforehand in the DFT code, with the same PAW files. A threshold shift is the vacuum step of a blank, which is the same stack with a layer of HfO₂, less this stack's.", "check_against_measurements": "This method missed its check: for six elements, differences between mean shifts were 0.32 V off, where 0.25 was allowed and predicting no change gives 0.44. That supports a large change's direction, and not its size. The other quantities are unchecked. Measured with Al alone, in other stacks: +40 mV for each 10¹⁴/cm² (Suarez-Segovia et al., IEEE Electron Device Letters), and +0.12 V for 0.56 nm of its oxide (Zheng et al., IEEE Transactions on Electron Devices, 2022). No measured shift was compared for Nb.", "limits": "There is no silicon channel, gate metal or fixed charge, and the layer was put at the interface by hand. The potentials have no explicit long-range electrostatics. PET-MAD's energies favour large dipoles more than r²SCAN's do, so it probably exaggerates differences between layers. The slab's free faces can set its gap. The melt's height is fixed by an assumed volume for each oxide, which the added thickness mostly repeats.", "note": "This is one small glass. Its step scatters from glass to glass by 0.6 to 1.2 V, depending on the layer, so only the mean of many is a prediction. A state's shares are as the DFT code divides it among the atoms, and another division would give other shares.", "zero_of_the_shifts": "The blank only adds HfO₂ to HfO₂, which should shift nothing, yet its vacuum step lies 0.26 ± 0.05 V from that of the stack with no layer, for an unknown cause. So the zero of these shifts is unsure by about that much, and those from the blank were mostly more negative than the measured ones.", "threshold_shift_of_all_cells_V": {"mean": 0.291, "standard_error": 0.074, "cells": 128, "mean_from_the_stack_with_no_layer": 0.556}, "r2SCAN": {"vacuum_step_hafnia_less_silica_eV": -1.99, "slab_gap_eV": 3.223, "highest_filled_state_shares": {"O": 0.95, "Si": 0.02, "Hf": 0.0, "Al": 0.02, "Nb": 0.0}, "lowest_empty_state_shares": {"O": 0.32, "Si": 0.01, "Hf": 0.02, "Al": 0.0, "Nb": 0.65}, "threshold_shift_V": 0.573, "largest_force_left_eV_per_angstrom": 0.113, "dopants": {"Al": {"effective_coordination_number": 4.23, "oxygen_bond_angstrom": 1.797, "share_of_its_oxygens_on_Si": 0.53, "share_of_its_oxygens_on_Hf": 0.37}, "Nb": {"effective_coordination_number": 4.14, "oxygen_bond_angstrom": 1.896, "share_of_its_oxygens_on_Si": 0.25, "share_of_its_oxygens_on_Hf": 0.38}}, "Si_O_Si_bridges": 42, "oxygens_on_one_Si": 12, "O_O_bonds": 0}, "structure_from_the_learned_potentials": {"cell_angstrom": [10.5, 10.5, 29.0], "elements": "O O O O O O Si O O O O O Si Si O O Si O O Si O O Si Si O O O Si O Si Si O O O O O Si O O O Si O O Si Si Si O Si Si Si Si Si O O Si Si O O O O O Si O O Si O O O O O O O Hf O Hf Hf O Hf Hf Hf O Hf O O O O O O O Hf Hf O Hf Hf O O O O Hf O O O Hf O O O O Hf O O O O O Hf O O O Hf Hf Hf O Hf O O O Hf Hf O O O O O O O O O O Hf Hf O O O Hf O Al O Al O Al O Al O O Nb O O Al O Al O O O Nb O O O", "tags": "1101110100001111010000111111010101100110101000101111100111111001100000012111212122221221212121112122112121121112211121111222212211221222212111221111111111111111111111", "positions_angstrom": [[10.241, 5.452, 14.234], [2.105, 10.173, 13.0], [5.738, 10.232, 6.385], [7.328, 1.261, 14.447], [3.319, 8.696, 14.819], [8.132, 8.93, 11.951], [6.43, 6.566, 7.613], [0.102, 9.754, 11.386], [1.25, 0.537, 7.498], [0.655, 1.933, 5.378], [3.642, 8.702, 6.823], [6.142, 5.999, 9.135], [3.481, 5.232, 11.9], [5.227, 6.995, 10.102], [10.067, 1.318, 9.156], [6.838, 0.435, 11.189], [0.728, 7.141, 8.014], [2.244, 1.927, 9.5], [9.621, 7.134, 5.468], [8.644, 1.46, 8.352], [10.139, 5.967, 7.772], [3.02, 0.403, 5.705], [2.226, 9.889, 14.594], [8.202, 2.464, 13.922], [5.757, 9.497, 13.165], [8.367, 2.425, 12.297], [10.184, 6.21, 11.683], [9.645, 9.876, 15.247], [0.461, 9.756, 5.272], [6.595, 9.428, 11.783], [0.999, 1.764, 8.535], [4.735, 6.0, 11.253], [2.16, 6.698, 7.362], [0.864, 7.289, 9.586], [6.069, 2.954, 11.406], [4.944, 6.432, 6.899], [1.363, 0.512, 5.882], [7.807, 2.265, 9.533], [9.608, 2.789, 14.699], [7.773, 0.113, 8.126], [3.325, 0.719, 9.695], [8.379, 9.39, 5.956], [3.667, 3.649, 12.034], [7.14, 9.61, 7.013], [4.124, 10.233, 6.762], [3.674, 7.267, 7.534], [4.746, 1.738, 13.434], [10.28, 2.947, 6.362], [1.101, 6.67, 11.046], [9.56, 9.329, 12.555], [1.692, 9.456, 11.602], [7.325, 1.99, 11.071], [1.916, 7.867, 11.793], [0.056, 8.493, 7.419], [9.87, 8.713, 5.966], [4.665, 2.379, 11.977], [4.248, 1.265, 10.87], [10.196, 8.065, 13.367], [3.385, 5.984, 13.363], [9.501, 10.462, 13.719], [2.12, 5.419, 11.056], [9.252, 5.818, 6.415], [8.962, 2.128, 6.9], [5.887, 8.355, 10.733], [9.634, 6.525, 13.204], [9.746, 4.379, 5.772], [3.961, 7.389, 9.129], [6.796, 8.162, 7.676], [7.65, 5.815, 6.821], [4.055, 0.388, 8.256], [0.745, 3.134, 7.678], [2.523, 9.945, 10.302], [5.2, 6.607, 22.197], [1.32, 2.747, 16.261], [5.353, 0.164, 18.019], [8.613, 5.588, 18.106], [5.199, 2.723, 23.671], [6.998, 8.205, 19.604], [3.449, 4.019, 23.301], [1.684, 0.231, 18.519], [1.7, 2.723, 23.673], [6.951, 9.27, 23.298], [10.45, 0.24, 21.912], [6.949, 2.769, 21.716], [6.899, 6.739, 18.218], [5.202, 7.975, 23.668], [5.199, 10.415, 23.723], [7.016, 1.493, 18.077], [3.448, 2.768, 21.716], [1.889, 5.762, 18.192], [3.45, 9.269, 23.298], [8.734, 9.331, 19.866], [6.947, 4.019, 23.301], [10.36, 2.982, 19.679], [5.276, 9.399, 19.675], [1.446, 4.146, 19.406], [3.45, 0.241, 21.909], [9.325, 0.624, 16.297], [8.698, 6.605, 22.199], [10.453, 8.02, 21.712], [1.727, 9.371, 19.972], [8.666, 1.566, 20.051], [10.45, 9.267, 23.3], [1.757, 1.62, 20.058], [3.451, 5.492, 21.911], [9.532, 3.969, 16.96], [5.217, 4.125, 19.851], [1.699, 6.605, 22.196], [8.2, 5.949, 16.12], [5.11, 1.604, 19.858], [8.698, 4.103, 19.583], [8.7, 7.974, 23.669], [8.699, 10.416, 23.728], [6.906, 2.883, 19.528], [5.206, 5.296, 16.262], [3.608, 6.918, 18.16], [10.45, 2.767, 21.719], [8.709, 0.219, 18.363], [10.447, 8.111, 19.593], [3.46, 2.964, 19.542], [0.028, 9.57, 18.138], [5.201, 1.356, 22.198], [3.451, 8.018, 21.714], [1.699, 5.165, 23.724], [5.199, 5.165, 23.725], [5.199, 5.58, 18.431], [1.7, 1.355, 22.2], [8.701, 2.724, 23.673], [5.753, 7.439, 15.103], [3.471, 4.332, 17.993], [8.696, 5.165, 23.727], [6.948, 5.491, 21.911], [1.759, 6.86, 19.975], [6.953, 8.02, 21.713], [1.699, 7.974, 23.667], [6.952, 0.243, 21.91], [1.7, 10.414, 23.726], [3.523, 8.32, 19.624], [10.449, 4.019, 23.302], [3.392, 9.723, 18.059], [5.198, 6.884, 20.108], [8.73, 6.825, 20.006], [8.702, 1.356, 22.201], [10.447, 5.491, 21.913], [5.666, 1.2, 14.798], [2.85, 0.82, 15.2], [7.567, 7.272, 15.08], [6.809, 4.16, 17.819], [5.073, 8.975, 14.694], [2.226, 6.174, 16.151], [9.127, 4.624, 15.273], [0.814, 9.675, 15.394], [3.295, 1.72, 17.876], [3.743, 6.0, 15.183], [8.6, 8.684, 15.537], [8.05, 6.619, 13.511], [10.105, 2.32, 16.397], [5.362, 10.305, 15.874], [6.297, 3.9, 16.098], [5.259, 2.464, 16.04], [10.455, 1.674, 18.156], [3.379, 4.072, 15.027], [3.094, 2.511, 16.007], [7.458, 3.83, 14.719], [10.466, 6.558, 18.112], [7.066, 9.516, 17.972]]}, "structure_after_r2SCAN": {"cell_angstrom": [10.5, 10.5, 29.0], "elements": "O O O O O O Si O O O O O Si Si O O Si O O Si O O Si Si O O O Si O Si Si O O O O O Si O O O Si O O Si Si Si O Si Si Si Si Si O O Si Si O O O O O Si O O Si O O O O O O O Hf O Hf Hf O Hf Hf Hf O Hf O O O O O O O Hf Hf O Hf Hf O O O O Hf O O O Hf O O O O Hf O O O O O Hf O O O Hf Hf Hf O Hf O O O Hf Hf O O O O O O O O O O Hf Hf O O O Hf O Al O Al O Al O Al O O Nb O O Al O Al O O O Nb O O O", "tags": "1101110100001111010000111111010101100110101000101111100111111001100000012111212122221221212121112122112121121112211121111222212211221222212111221111111111111111111111", "positions_angstrom": [[10.382, 5.139, 14.065], [2.203, 9.931, 12.921], [5.738, 10.232, 6.385], [7.463, 0.942, 14.288], [3.458, 8.36, 14.692], [8.178, 8.731, 11.869], [6.43, 6.566, 7.613], [0.183, 9.497, 11.282], [1.25, 0.537, 7.498], [0.655, 1.933, 5.378], [3.642, 8.702, 6.823], [6.142, 5.999, 9.135], [3.544, 5.061, 11.812], [5.211, 6.95, 10.093], [10.063, 1.321, 9.156], [6.913, 0.3, 11.138], [0.728, 7.141, 8.014], [2.222, 1.843, 9.544], [9.621, 7.134, 5.468], [8.644, 1.46, 8.352], [10.139, 5.967, 7.772], [3.02, 0.403, 5.705], [2.372, 9.555, 14.485], [8.383, 2.124, 13.799], [5.87, 9.382, 13.169], [8.532, 2.182, 12.184], [10.29, 5.952, 11.552], [9.801, 9.492, 15.102], [0.461, 9.756, 5.272], [6.665, 9.308, 11.744], [0.999, 1.764, 8.535], [4.769, 5.914, 11.23], [2.16, 6.698, 7.362], [0.896, 7.247, 9.58], [6.164, 2.799, 11.498], [4.944, 6.432, 6.899], [1.363, 0.512, 5.882], [7.782, 2.246, 9.509], [9.811, 2.412, 14.551], [7.773, 0.113, 8.126], [3.323, 0.645, 9.688], [8.379, 9.39, 5.956], [3.748, 3.489, 11.971], [7.14, 9.61, 7.013], [4.124, 10.233, 6.762], [3.674, 7.267, 7.534], [4.782, 1.512, 13.404], [10.28, 2.947, 6.362], [1.194, 6.488, 10.954], [9.638, 9.053, 12.431], [1.776, 9.238, 11.517], [7.392, 1.858, 11.037], [2.028, 7.651, 11.74], [0.056, 8.493, 7.419], [9.87, 8.713, 5.966], [4.73, 2.212, 11.969], [4.314, 1.149, 10.823], [10.259, 7.776, 13.236], [3.419, 5.738, 13.307], [9.634, 10.156, 13.617], [2.221, 5.244, 10.91], [9.252, 5.818, 6.415], [8.962, 2.128, 6.9], [5.871, 8.291, 10.735], [9.733, 6.219, 13.069], [9.746, 4.379, 5.772], [3.961, 7.389, 9.129], [6.796, 8.162, 7.676], [7.65, 5.815, 6.821], [4.055, 0.388, 8.256], [0.745, 3.134, 7.678], [2.589, 9.815, 10.251], [5.406, 6.011, 22.0], [1.534, 2.438, 16.119], [5.526, -0.321, 17.9], [8.803, 5.098, 17.953], [5.405, 2.127, 23.473], [7.184, 7.69, 19.429], [3.655, 3.423, 23.103], [1.889, -0.306, 18.307], [1.906, 2.127, 23.475], [7.157, 8.674, 23.1], [10.656, -0.356, 21.714], [7.156, 2.173, 21.518], [7.077, 6.243, 18.052], [5.408, 7.379, 23.471], [5.405, 9.819, 23.525], [7.219, 1.006, 17.903], [3.654, 2.172, 21.518], [2.063, 5.216, 18.01], [3.656, 8.673, 23.1], [8.939, 8.782, 19.668], [7.153, 3.423, 23.103], [10.571, 2.438, 19.498], [5.459, 8.851, 19.535], [1.683, 3.587, 19.247], [3.656, -0.355, 21.711], [9.48, 0.242, 16.142], [8.904, 6.009, 22.001], [10.659, 7.423, 21.514], [1.91, 8.809, 19.756], [8.905, 1.006, 19.856], [10.656, 8.671, 23.102], [1.95, 1.046, 19.875], [3.657, 4.896, 21.714], [9.736, 3.551, 16.802], [5.398, 3.568, 19.636], [1.905, 6.009, 21.998], [8.421, 5.571, 15.987], [5.314, 1.045, 19.681], [8.907, 3.556, 19.398], [8.906, 7.378, 23.472], [8.905, 9.82, 23.53], [7.116, 2.369, 19.338], [5.42, 4.888, 16.096], [3.799, 6.372, 17.963], [10.657, 2.171, 21.521], [8.896, -0.295, 18.164], [10.646, 7.593, 19.395], [3.638, 2.424, 19.347], [0.211, 9.067, 17.944], [5.407, 0.76, 22.0], [3.657, 7.422, 21.516], [1.905, 4.569, 23.526], [5.405, 4.569, 23.527], [5.396, 5.059, 18.242], [1.906, 0.759, 22.002], [8.907, 2.128, 23.475], [5.914, 7.091, 14.98], [3.66, 3.773, 17.74], [8.902, 4.569, 23.529], [7.154, 4.895, 21.713], [1.976, 6.291, 19.791], [7.159, 7.424, 21.515], [1.905, 7.377, 23.47], [7.158, -0.353, 21.712], [1.907, 9.818, 23.528], [3.715, 7.768, 19.437], [10.655, 3.423, 23.104], [3.605, 9.185, 17.894], [5.384, 6.322, 19.923], [8.925, 6.272, 19.825], [8.908, 0.76, 22.004], [10.653, 4.895, 21.715], [5.8, 0.784, 14.619], [2.999, 0.438, 15.148], [7.723, 6.899, 14.985], [7.02, 3.681, 17.638], [5.206, 8.617, 14.612], [2.339, 5.75, 16.014], [9.344, 4.25, 15.125], [0.96, 9.288, 15.269], [3.477, 1.197, 17.723], [3.882, 5.617, 15.086], [8.748, 8.32, 15.435], [8.157, 6.298, 13.388], [10.332, 1.915, 16.231], [5.521, 9.93, 15.78], [6.48, 3.476, 15.92], [5.439, 2.056, 15.908], [10.702, 1.196, 17.947], [3.57, 3.714, 14.859], [3.313, 2.164, 15.884], [7.669, 3.482, 14.586], [10.67, 6.054, 17.95], [7.236, 9.027, 17.828]]}, "run_times": ["melt and quench of 2 cells with the learned potential PET-MAD, 64 runs (166 atoms): 2,433 to 7,485 s each on 4 vCPUs (AMD EPYC, Intel Xeon).", "r²SCAN relaxation, 128 runs (166 atoms): 93 to 1,123 s each on 16 vCPUs (AMD EPYC, Intel Xeon).", "HSE06 single point, 4 runs (166 atoms): 483 to 681 s each on 16 vCPUs (AMD EPYC)."]}